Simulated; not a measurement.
{"formula": "MgCdTe2", "space_group": "R3m", "property": "refractive index and optical absorption", "method": {"name": "r²SCAN+rVV10 by independent particles, moved to HSE06's gap, without excitons, local fields, phonons or spin–orbit coupling", "program": "dft", "known_error": "In our tests on 54 crystals with direct gaps over 1.2 eV, it missed the refractive index measured below the gap by 3% on average, while Abbe numbers were about a quarter too high, and absorption near the edge was often only half the measured."}, "notes": ["If p, d or f levels of Te form a band edge, spin–orbit coupling mixes them, which can shrink the spread between polarisations.", "The onsets share the error of HSE06's gap. In our tests on 150 semiconductors to which it gave 1 to 4 eV, HSE06 missed the measured gap by 0.3 eV on average, and was up to about 1 eV too narrow in ionic ones.", "The remaining notes are on the crystal's structure and ground state.", "The gap in r²SCAN+rVV10 is typically 20 to 30% too narrow, by our tests.", "With spin–orbit coupling a gap in r²SCAN+rVV10 is usually too narrow, so it needn't be nearer the real one than the gap without."], "caution": "Some of these results are doubtful; see the notes after them.", "values": {"refractive_index_at_long_wavelengths": 2.46, "electronic_permittivity": 6.05, "refractive_index_at_589_nm": 2.72, "refractive_index_at_589_nm_by_polarisation": {"across c": 2.73, "along c": 2.69}, "birefringence_at_long_wavelengths": 0.007, "birefringence_at_589_nm": 0.048, "abbe_number": null, "onset_of_direct_absorption_at_1_per_μm_eV": 2.26, "onset_above_band_gap_eV": 0.04, "onset_of_direct_absorption_at_10_per_μm_eV": 3.19, "direct_absorption_at_589_nm_per_μm": 0, "efficiency_of_an_ideal_solar_cell_0.5_μm_thick_by_direct_absorption_percent": 16.8}, "structure": {"cell": {"a": 4.585, "c": 22.402}, "sites": [["Mg", "3a", 0, 0, 0], ["Cd", "3a", 0, 0, 0.4986], ["Te", "3a", 0, 0, 0.3725], ["Te", "3a", 0, 0, 0.8756]], "relaxed_in": "r²SCAN+rVV10", "starting_structure": "a calculated one from the Alexandria database"}, "ground_state": {"method": "r²SCAN+rVV10", "program": "dft", "energy_above_hull_meV_per_atom": 2, "magnetic_order": "none"}, "notes_on_the_results": {"notes": ["Every transition is moved up by 0.37 eV, which makes the least direct gap 2.22 eV, as in HSE06. That is also its band gap.", "The transition across r²SCAN+rVV10's least direct gap, at Γ, is allowed: its Kane energy 2|p|²/m is 8.6 eV, as a mean over polarisations (13 across c and 0.00 along c). That is summed over the 2 transitions within about 0.03 eV of the lowest. Another strong transition lies only 0.09 eV higher, and isn't counted.", "Some polarisation reaches 1 per μm at 2.24 eV, and at 2.35 eV all of them do, a spread of 0.11 eV. By axis, it is first reached at 2.24 eV across c and 2.35 eV along c.", "Up to 9 eV, the mean ε₂, smoothed, has peaks of 13 at 5.0 eV and 9.1 at 6.5 eV.", "The mean index rises by 0.2101 from 656 to 486 nm, for an Abbe number of 8.2, which doesn't count, since the crystal absorbs at or near those wavelengths.", "Sunlight (AM1.5G) offers 10.3 mA/cm² above the band gap of 2.22 eV, of which a film 500 nm thick on a mirror, with no reflection at its front, absorbs 9.5. With only the radiative loss of a perfect absorber with that gap, a film's efficiency would be 16.8%.", "Spin–orbit coupling, which is left out, narrows the least direct gap by 0.30 eV, and may move the onsets by as much. The absorption at 589 nm could then be much stronger. A solar cell's efficiency could be far from this one."]}, "run_times": {"this_property": ["HSE06 single point (4 atoms, 64 k-points): 11 s on 16 vCPUs (AMD EPYC).", "r²SCAN+rVV10 single point with independent-particle optics, 2 runs (4 atoms, 108 k-points): 11 s (1 k-point for the optics, 9 empty bands) and 72 s (24 empty bands) on 4 vCPUs (AMD EPYC).", "Together these used 8.5 vCPU-minutes."]}}